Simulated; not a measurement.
{"formula": "Ca2LaRuC4", "space_group": "C2/m", "property": "orbital make-up of the electronic states", "method": {"name": "r²SCAN, with Löwdin's projections of the states", "program": "our DFT code", "known_error": "In our tests on 61 crystals, our DFT code and VASP agreed within 0.05 eV on a centre and 1 point on a share nine times in ten, but another choice of orbitals often changes a share by 10 to 60% of itself, and typically moves a centre by 0.1 eV, or by 0.3 for an early metal's d and 0.7 for a metal's p."}, "notes": ["Our DFT code projects the states on free atoms' orbitals, made orthogonal by Löwdin's method, and our own script averages over energy, so counts and shares are approximate.", "A shell's centre is the mean energy of the middle 80% of its filled states, over all its element's atoms, and its marks are the means around their 10% and 90% points. Its count includes its share of the bonds, so a formally empty shell has one too.", "Energies are from the Fermi level, and states are counted down to −12 eV, or −17 for La 5d and C 2p. A shell may have gaps between its marks, so its centre is a mean and needn't be a level. Weight in a distant band can pull a mark far out, and the centre too.", "Densities of states are of both spins, and are converged to about 5%, except beside narrow peaks and in dips. Those at the Fermi level are averaged over about 0.1 eV, so beside a steep edge they take in its tail.", "The rest of the states lies in shells that aren't named, such as most elements' outer s, or in no orbital, as between the atoms. Most metals' empty p shells aren't projected on, so their neighbours' counts and shares take in part of that weight.", "The empty d shell of Ca is projected on for the shares, and not for the counts.", "The d shells of Ca and La are wide enough to take in part of the neighbours' states, so their weight in the filled states and at the Fermi level can be too high.", "The f shell of La is empty in the free atom, so its count is mixed in from other states, and its weight in the filled states and at the Fermi level depends much on the projection."], "values": {"filled_shells": {"La 5d": {"electrons_per_atom": 2.1, "centre_eV": -2.94, "lower_mark_eV": -7.0, "upper_mark_eV": -0.8}, "La 4f": {"electrons_per_atom": 0.3, "centre_eV": -1.98, "lower_mark_eV": -4.9, "upper_mark_eV": -0.6}, "Ru 4d": {"electrons_per_atom": 7.3, "centre_eV": -2.34, "lower_mark_eV": -5.7, "upper_mark_eV": -1.0}, "C 2p": {"electrons_per_atom": 3.3, "centre_eV": -5.09, "lower_mark_eV": -9.9, "upper_mark_eV": -2.5}}, "states_at_the_fermi_level_per_eV_per_atom": 0.34, "mean_states_per_eV_per_atom_in_ranges_from_the_fermi_level": {"−1.5 to 0 eV": 0.25, "−0.3 to 0 eV": 0.28, "0 to 0.3 eV": 0.47, "0 to 1.5 eV": 0.4}, "shares_at_the_fermi_level_percent": {"C 2p": 33, "Ca 3d": 26, "La 5d": 14, "Ru 4d": 11, "La 4f": 4, "the rest": 12}, "states_at_the_fermi_level_per_eV_per_atom_of_its_element": {"Ca 3d": 0.36, "La 5d": 0.4, "La 4f": 0.099, "Ru 4d": 0.3, "C 2p": 0.23}}, "structure": {"cell": {"a": 16.832, "b": 3.755, "c": 4.335, "beta": 99.54}, "sites": [["Ca", "4i", 0.1774, 0, 0.7115], ["La", "2a", 0, 0, 0], ["Ru", "2d", 0, 0.5, 0.5], ["C", "4i", 0.3289, 0, 0.7749], ["C", "4i", 0.394, 0, 0.6516]], "relaxed_in": "r²SCAN", "starting_structure": "a calculated one from the Open Quantum Materials Database"}, "ground_state": {"method": "r²SCAN", "program": "our DFT code", "energy_above_hull_meV_per_atom": 72, "magnetic_order": "none"}, "notes_on_the_results": {"notes": ["Within 1.5 eV of the Fermi level the density of states, per eV and atom and averaged over about 0.1 eV, is highest (0.62) at +1.45 eV. Within 1.5 eV of the Fermi level it is lowest (0.12) at −0.50 eV."]}, "run_times": {"this_property": ["Our DFT code, r²SCAN single point with density of states, 2 runs (8 atoms, 800 k-points, 4,860-point k-mesh for the density of states): 38 to 51 s each on 16 vCPUs (AMD EPYC).", "Of these, the runs added for the analysis of the shells (methods run: r²SCAN) used 10 vCPU-minutes.", "Of these, the runs added for the analysis of the Fermi level (methods run: r²SCAN) used 14 vCPU-minutes.", "A calculation may also rest on runs that weren't added for it."]}}